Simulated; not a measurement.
{"formula": "La2Ir4AuAs3", "space_group": "P-4m2", "property": "electric field gradients and quadrupole couplings", "method": {"name": "r²SCAN", "program": "dft", "known_error": "These runs use's own PAW data, which differ from the ground state's."}, "notes": ["The gradients are for atoms at rest. Vzz is the tensor's principal value of largest size. A coupling is the size of eQVzz/h, for the isotope's tabulated quadrupole moment Q (Stone, IAEA, INDC(NDS)-0833, 2021). A site's number counts its element's sites in the structure's order.", "Spin–orbit coupling is left out, which can move the gradients at and beside Ir and Au. In our tests it moved some heavy elements' by next to nothing, and Bi's in Bi₂Se₃ by over half."], "caution": "Some of these results are doubtful; see the notes after them.", "structure": {"cell": {"a": 4.245, "c": 10.563}, "sites": [["La", "2g", 0, 0.5, 0.255], ["Ir", "1a", 0, 0, 0], ["Ir", "1b", 0.5, 0.5, 0], ["Ir", "2g", 0, 0.5, 0.6456], ["Au", "1c", 0.5, 0.5, 0.5], ["As", "1d", 0, 0, 0.5], ["As", "2g", 0, 0.5, 0.8688]], "relaxed_in": "r²SCAN", "starting_structure": "a calculated one from the Alexandria database"}, "values": {"sites": {"La": {"Vzz_1e21_V_per_m2": 3.86, "asymmetry": 0.46, "isotope": "139La", "quadrupole_coupling_size_MHz": 19.2, "highest_NQR_line_MHz": 4.03}, "Ir1": {"Vzz_1e21_V_per_m2": -12.4, "asymmetry": 0.0, "isotope": "191Ir", "quadrupole_coupling_size_MHz": 245, "highest_NQR_line_MHz": 123}, "Ir2": {"Vzz_1e21_V_per_m2": -10.4, "asymmetry": 0.0, "isotope": "191Ir", "quadrupole_coupling_size_MHz": 206, "highest_NQR_line_MHz": 103}, "Ir3": {"Vzz_1e21_V_per_m2": 11.6, "asymmetry": 0.11, "isotope": "191Ir", "quadrupole_coupling_size_MHz": 228, "highest_NQR_line_MHz": 114}, "Au": {"Vzz_1e21_V_per_m2": -0.59, "asymmetry": 0.0, "Vzz_axis": "along c", "isotope": "197Au", "quadrupole_coupling_size_MHz": 7.86, "highest_NQR_line_MHz": 3.93}, "As1": {"Vzz_1e21_V_per_m2": -1.16, "asymmetry": 0.0, "isotope": "75As", "quadrupole_coupling_size_MHz": 8.7, "highest_NQR_line_MHz": 4.35}, "As2": {"Vzz_1e21_V_per_m2": -6.36, "asymmetry": 0.16, "isotope": "75As", "quadrupole_coupling_size_MHz": 47.8, "highest_NQR_line_MHz": 24.0}}}, "ground_state": {"method": "r²SCAN", "program": "dft", "energy_above_hull_meV_per_atom": 103, "magnetic_order": "none"}, "notes_on_the_results": {"notes": ["At Au, a coarser mesh of k-points changes the gradient by 6%.", "By Löwdin's projections in the DFT code, Au's d orbitals hold 9.61 electrons, and dxy + dx²−y² − (dxz + dyz)/2 − dz² is +0.01, with z along the axis of Vzz. These counts move charge from anions to cations, so they compare only between sites with like neighbours, and to about 0.03 electron. A positive imbalance makes Vzz more positive, but uneven p orbitals, which aren't counted, often outweigh it.", "The gradient at Au is less sure than the known error says. Those of linear gold(I) were 11 to 38% too small, and those of square-planar gold(III) up to 1.9 mm/s off, most of all where the measured one is near zero.", "The gradient at Ir1, Ir2 and Ir3 is less sure than the known error says.", "At La, Ir1, Ir2, Ir3, As1 and As2, a coarser mesh of k-points may change the gradient by up to a quarter, or by 0.04 × 10²¹ V/m² where it is small."]}, "run_times": {"this_property": ["r²SCAN single point with electric field gradients (10 atoms, 2,250 k-points): 4.2 min on 4 vCPUs (Intel Xeon).", "r²SCAN single point with electric field gradients on a coarser k-mesh as a check (10 atoms, 968 k-points): 77 s on 4 vCPUs (Intel Xeon).", "r²SCAN single point (10 atoms, 486 k-points): 61 s on 4 vCPUs (Intel Xeon).", "Together these used 26 vCPU-minutes."]}}